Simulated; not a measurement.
{"formula": "CsCeGeTe3", "space_group": "Cmcm", "property": "magnetic ground state among collinear orders", "method": {"name": "r²SCAN+rVV10", "program": "dft", "known_error": "On compounds of Ce, Yb and the actinides in our tests, it told rightly whether a magnet has a net moment or is an antiferromagnet in 29 of 41, and gave moments to 30 of 43 that have no magnetic order. Its competing phases and elements may have used any of our builds. Put on one zero, their energies agreed within 0.13 meV per atom in nine of ten, but about one magnetic run in fifty ended in another state."}, "notes": ["The moments are spins alone, and a site's is that within a sphere whose radius is about 0.4 of its atom's shortest bond.", "The values with spin–orbit coupling rest on a further run, with no atom moved and the spins started along c. All the others leave it out. A small change in Ce's spin doesn't show that the coupling matters little.", "r²SCAN leaves the 4f electron of trivalent Ce at the Fermi level, which can make an insulator a metal. A partly filled 4f shell has several states in r²SCAN, and a calculation can end in one that is up to 0.1 eV per atom above the lowest.", "Beside the open 4f shell of trivalent Ce, Eu or Yb, the gap in r²SCAN+rVV10 usually opens at the 4f levels, and was 4 to 8 times too narrow in our tests on five oxides.", "The moment on Ce is the spin alone, without the orbital moment, which opposes the spin and is usually larger."], "caution": "Some of these results are doubtful; see the notes after them.", "values": {"magnetic_order": "antiferromagnetic", "kind_of_order_is_decided_in_this_method": true, "net_moment_μB_per_formula_unit": 0.0, "site_moments_μB": {"Ce": [1.06, -1.06]}, "with_spin_orbit": {"sizes_of_spin_moments_μB": {"Ce": 1.05}}, "without_it_on_the_same_k_points": {"sizes_of_spin_moments_μB": {"Ce": 1.06}}, "list_of_orders": [{"order": "the ground state's order (spins opposed in all of the Ce–Ce pairs at 4.92 Å, all at 6.13 Å and half at 8.26 Å)", "energy_meV_per_magnetic_atom": -1.2}, {"order": "spins opposed in all of the Ce–Ce pairs at 4.92 Å, half at 6.13 Å and half at 8.26 Å", "energy_meV_per_magnetic_atom": -1.0}, {"order": "spins opposed in none of the Ce–Ce pairs at 4.92 Å, all at 6.13 Å and all at 8.26 Å", "energy_meV_per_magnetic_atom": -0.8}, {"order": "spins opposed in all of the Ce–Ce pairs at 4.92 Å, none at 6.13 Å and half at 8.26 Å", "energy_meV_per_magnetic_atom": -0.7}, {"order": "parallel spins", "energy_meV_per_magnetic_atom": 0}]}, "structure": {"cell": {"a": 4.919, "b": 15.763, "c": 12.255}, "sites": [["Cs", "4c", 0, 0.2528, 0.25], ["Ce", "4a", 0, 0, 0], ["Ge", "4c", 0, 0.5337, 0.25], ["Te", "4c", 0, 0.9404, 0.25], ["Te", "8f", 0, 0.3713, 0.5534]], "relaxed_in": "r²SCAN+rVV10", "starting_structure": "a calculated one from the Open Quantum Materials Database"}, "ground_state": {"method": "r²SCAN+rVV10", "program": "dft", "energy_above_hull_meV_per_atom": 111}, "notes_on_the_results": {"notes": ["By their coarse meshes of k-points, the list's energies can be several meV off.", "Spins are opposed in all of the Ce–Ce pairs at 4.92 Å and in all at 6.13 Å. The spins form alternating (112) layers, 3.7 Å apart. The pairs that Te bridges at over 140° are Ce–Te–Ce at 6.13 Å (146°), all opposed.", "This is the lowest state found from ten collinear starts. The list's distances and energies, per Ce, are from rougher runs with fewer k-points, on the structure relaxed from parallel spins. With the full k-points, and relaxed only where that promised a gain, this state lies 1.3 meV per Ce below parallel spins. Relaxing this order promised next to no gain, so its structure is the one to which the parallel start relaxed. The list leaves out further states, from −0.5 up.", "The ground state's band edges weren't searched for again with spin–orbit coupling, so its gap with that may be too wide."]}}